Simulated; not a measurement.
{"formula": "YScRuRh", "space_group": "P4mm", "property": "relaxed structure and formation energy", "method": {"name": "r²SCAN", "program": "dft", "known_error": "On alloys and other crystals with few anions or none in our tests, it missed measured formation enthalpies by 0.05 eV per atom and volumes by 1.5% on average. Its competing phases and elements may have used any of our builds. Put on one zero, their energies agreed within 0.13 meV per atom in nine of ten, but about one magnetic run in fifty ended in another state."}, "notes": ["A learned potential took the relaxation's first steps, and DFT finished it. No distortion of lower symmetry was looked for, except any that an order of spins or orbitals brings, so the crystal may be unstable against one.", "The hull is built from a list of measured and predicted phases of these elements, in the same method. Most of those were relaxed by a learned potential and then loosely by DFT, which in a few left the potential's cell as it was.", "In our tests the cohesive energies of 22 transition metals missed by 0.4 eV per atom on average, and a compound carries its elements' errors in proportion.", "The states at the Fermi level are averaged over about 0.1 eV.", "Our list of phases has no other structure of this formula, so none was compared."], "structure": {"cell": {"a": 3.302, "c": 6.607}, "sites": [["Y", "1a", 0, 0, 0], ["Sc", "1a", 0, 0, 0.4915], ["Ru", "1b", 0.5, 0.5, 0.2635], ["Rh", "1b", 0.5, 0.5, 0.7309]], "relaxed_in": "r²SCAN", "before_relaxation": {"source": "a calculated one from the Alexandria database", "space_group": "P4mm", "cell": {"a": 3.32, "c": 6.654}, "sites": [["Y", "1a", 0, 0, 0], ["Sc", "1a", 0, 0, 0.4888], ["Ru", "1b", 0.5, 0.5, 0.263], ["Rh", "1b", 0.5, 0.5, 0.7294]]}}, "values": {"formation_energy_eV_per_atom": -0.704, "energy_above_hull_meV_per_atom": 29, "cohesive_energy_eV_per_atom": 5.67, "band_gap_eV": 0.0, "states_at_fermi_level_per_eV_per_atom": 0.48, "unenhanced_sommerfeld_coefficient_mJ_per_K2_per_mol_of_atoms": 1.12, "density_g_per_cm3": 7.79, "volume_Å3_per_atom": 18.0, "magnetic_order": "none", "dimensions_of_bonding": 3, "is_polar": true, "nearest_neighbours_Å": {"Sc–Ru": 2.78, "Sc–Rh": 2.82, "Y–Ru": 2.91}, "neighbours": {"Y": "4 Ru at 2.91 Å, 4 Rh at 2.93 Å, 2 Sc at 3.25 and 3.36 Å and 4 Y at 3.30 Å", "Sc": "4 Ru at 2.78 Å, 4 Rh at 2.82 Å, 2 Y at 3.25 and 3.36 Å and 4 Sc at 3.30 Å", "Ru": "4 Sc at 2.78 Å, 4 Y at 2.91 Å, 1 Rh at 3.09 Å and 4 Ru at 3.30 Å", "Rh": "4 Sc at 2.82 Å, 4 Y at 2.93 Å, 1 Ru at 3.09 Å and 4 Rh at 3.30 Å"}, "lowest_mixture_of_other_formulas": [{"formula": "Y3RuRh2", "space_group": "Cmmm", "share_of_atoms": 0.5, "formation_energy_eV_per_atom": -0.706, "structure_is_from": "Alexandria"}, {"formula": "Sc3Ru2Rh", "space_group": "P-3m1", "share_of_atoms": 0.5, "formation_energy_eV_per_atom": -0.759, "structure_is_by_analogy": true}], "energy_above_that_mixture_meV_per_atom": 29}, "notes_on_the_results": {"notes": ["The formation energy is relative to hcp Y (ferromagnetic in r²SCAN, unlike the real metal; the moments lower that metal by about 40 meV per Y atom), hcp Sc (ferromagnetic in r²SCAN, unlike the real metal; the moments lower that metal by about 40 meV per Sc atom), hcp Ru and fcc Rh.", "No lower state came from starting with parallel or opposed spins."]}, "run_times": {"relaxation_and_ground_state": ["The learned potential PET-MAD, first guess at the structure, which DFT may not use (4 atoms): 13 s on 4 vCPUs (AMD EPYC).", "r²SCAN single point, 11 runs: from 7 s (4 atoms, 432 k-points, light settings) to 28 s (8 atoms, 216 k-points, spin-polarised, light settings) on 4 vCPUs (AMD EPYC), summing to 2.5 min.", "r²SCAN relaxation (4 atoms, 512 k-points, 5 steps): 15 s on 4 vCPUs (AMD EPYC).", "r²SCAN relaxation (4 atoms, 2,744 k-points, 5 steps): 14 s on 16 vCPUs (AMD EPYC).", "r²SCAN single point with band energies (4 atoms, 576 k-points, bands at 269 k-points): 17 s on 4 vCPUs (AMD EPYC).", "Together these used 17 vCPU-minutes."]}}